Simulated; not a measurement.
{"formula": "Hg2O(NO3)", "space_group": "P2_1/c", "property": "spin–orbit splittings at the band edges", "method": {"name": "r²SCAN with spin–orbit coupling", "program": "dft", "known_error": "In our tests on 11 semiconductors with no atom heavier than tellurium, r²SCAN's split-off energies were typically 5% under the measured ones (in Carrier and Wei, arXiv:cond-mat/0403409), while its gaps are usually too narrow, and its spin splittings have had only one test against measurement (Sakano et al., arXiv:1205.3005)."}, "notes": ["The bands, and so the gap, were made self-consistent with spin–orbit coupling, with no atom moved.", "The crystal has an inversion, which with time reversal keeps every level twofold, so no band's spins are split.", "Coordinates of k are in the reciprocal axes of the conventional cell.", "The remaining notes are on the crystal's structure and ground state.", "The gap in r²SCAN+rVV10 is typically 20 to 30% too narrow, by our tests."], "structure": {"cell": {"a": 5.532, "b": 6.649, "c": 11.378, "beta": 101.06}, "sites": [["Hg", "4e", 0.0029, 0.1846, 0.2605], ["Hg", "4e", 0.3249, 0.5179, 0.5564], ["N", "4e", 0.4476, 0.0263, 0.6363], ["O", "4e", 0.0153, 0.5539, 0.6453], ["O", "4e", 0.2396, 0.1041, 0.6024], ["O", "4e", 0.3658, 0.5946, 0.8953], ["O", "4e", 0.4673, 0.6265, 0.2047]], "relaxed_in": "r²SCAN+rVV10", "starting_structure": "a calculated one from the Materials Project"}, "values": {"r²SCAN_gap_without_the_coupling_eV": 1.84, "r²SCAN_gap_with_the_coupling_eV": 1.85, "valence_top_at": "zone-boundary point k = (0.5, 0, 0)", "conduction_bottom_at": "zone-boundary point k = (0.5, 0, 0)", "valence_spin_splitting_meV": 0, "valence_spin_splitting_coefficient_α_eV_Å": 0, "conduction_spin_splitting_meV": 0, "conduction_spin_splitting_coefficient_α_eV_Å": 0}, "ground_state": {"method": "r²SCAN+rVV10", "program": "dft", "energy_above_hull_meV_per_atom": 0, "magnetic_order": "none"}, "notes_on_the_results": {"notes": ["Without the coupling, neither edge is a threefold level that lies clear of the other bands, so no split-off energy is given."]}, "run_times": {"this_property": ["r²SCAN single point (28 atoms, 24 k-points): 15 s on 4 vCPUs (AMD EPYC).", "r²SCAN single point (28 atoms, 108 k-points): 15 s on 16 vCPUs (AMD EPYC).", "r²SCAN single point with band energies, 3 runs (28 atoms, 24 k-points): from 8 s (bands at 10 k-points) to 14 s (bands at 75 k-points) on 16 vCPUs (AMD EPYC), summing to 33 s.", "r²SCAN+SOC single point with band energies (28 atoms, 24 k-points, with a search for the band edges over many further k-points): 28 s on 16 vCPUs (AMD EPYC).", "Together these used 21 vCPU-minutes."]}}